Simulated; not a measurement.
{"formula": "NaTl3Be2Cl8", "space_group": "P-3m1", "property": "orbital make-up of the electronic states", "method": {"name": "r²SCAN+rVV10, with Löwdin's projections of the states", "program": "our DFT code", "known_error": "In our tests on 61 crystals, our DFT code and VASP agreed within 0.05 eV on a centre and 1 point on a share nine times in ten, but another choice of orbitals often changes a share by 10 to 60% of itself, and typically moves a centre by 0.1 eV, or by 0.3 for an early metal's d and 0.7 for a metal's p."}, "notes": ["Our DFT code projects the states on free atoms' orbitals, made orthogonal by Löwdin's method, and our own script averages over energy, so counts and shares are approximate.", "A shell's centre is the mean energy of the middle 80% of its filled states, over all its element's atoms, and its marks are the means around their 10% and 90% points. Its count includes its share of the bonds, so a formally empty shell has one too.", "Energies are from the valence-band top, and states are counted down to −17 eV. A shell may have gaps between its marks, so its centre is a mean and needn't be a level. Weight in a distant band can pull a mark far out, and the centre too.", "The shares of the highest filled and the lowest empty state are means over any states that are degenerate with them. Those within 0.3 eV can differ, since a flatter band nearby can outweigh that state.", "The rest of the states lies in shells that aren't named, such as most elements' outer s, or in no orbital, as between the atoms. Most metals' empty p shells aren't projected on, so their neighbours' counts and shares take in part of that weight.", "These states are calculated without spin–orbit coupling, which would split Tl 6p.", "The remaining notes are on the crystal's structure and ground state.", "Without spin–orbit coupling, the gap in r²SCAN+rVV10 of a halide of Tl or Pb is typically about 10% too narrow.", "With spin–orbit coupling a gap in r²SCAN+rVV10 is usually too narrow, so it needn't be nearer the real one than the gap without."], "values": {"filled_shells": {"Tl 6s": {"electrons_per_atom": 1.9, "centre_eV": -2.52, "lower_mark_eV": -4.2, "upper_mark_eV": -0.3}, "Tl 6p": {"electrons_per_atom": 0.6, "centre_eV": null, "lower_mark_eV": null, "upper_mark_eV": -0.9}, "Cl 3p": {"electrons_per_atom": 5.4, "centre_eV": -1.52, "lower_mark_eV": -3.6, "upper_mark_eV": -0.3}}, "shares_within_0.3_eV_of_the_valence_band_top_percent": {"Cl 3p": 85, "Tl 6s": 13, "Tl 6p": 1, "the rest": 1}, "shares_within_0.3_eV_of_the_conduction_band_bottom_percent": {"Tl 6p": 83, "Cl 3p": 4, "the rest": 12}, "shares_of_the_highest_filled_state_percent": {"Cl 3p": 68, "Tl 6s": 30, "the rest": 1}, "shares_of_the_lowest_empty_state_percent": {"Tl 6p": 83, "Cl 3p": 2, "Tl 6s": 1, "the rest": 15}}, "structure": {"cell": {"a": 6.802, "c": 8.699}, "sites": [["Na", "1a", 0, 0, 0], ["Tl", "1b", 0, 0, 0.5], ["Tl", "2d", "1/3", "2/3", 0.1406], ["Be", "2d", "1/3", "2/3", 0.7119], ["Cl", "2d", "1/3", "2/3", 0.4849], ["Cl", "6i", 0.1733, 0.8267, 0.8001]], "relaxed_in": "r²SCAN+rVV10", "starting_structure": "a calculated one, made by putting other elements into a structure from the Materials Project or the Crystallography Open Database and relaxing it with the learned potential PET-OMat"}, "ground_state": {"method": "r²SCAN+rVV10", "program": "our DFT code", "energy_above_hull_meV_per_atom": 21, "magnetic_order": "none"}, "notes_on_the_results": {"notes": ["Part of Tl 6p lies far down, among the s bands, which pull its lower mark down to −14.1 eV, and can pull its centre too, which comes out at −3.72 eV, so neither is given as a value."]}, "run_times": {"this_property": ["Our DFT code, r²SCAN+rVV10 single point with density of states (14 atoms, 75 k-points, 700-point k-mesh for the density of states): 18 s on 16 vCPUs (Intel Xeon)."]}}